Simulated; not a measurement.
{"formula": "Cu2ZnSiTe4", "space_group": "I-42m", "property": "point defect", "of": {"defect": "Cu on Zn's site"}, "method": {"name": "DD-RSH-CAM supercell at one k-point, with the atoms relaxed from where r²SCAN+rVV10 left them after a search in PBEsol, and corrected for its size, with r²SCAN+rVV10's changes of energy in a larger supercell of 128 atoms", "program": "VASP 6.6.1, with our DFT code for the band gap and the permittivities, and pydefect 0.10.1 for the correction", "known_error": "This sort of defect wasn't checked systematically, but donors' levels deeper than 0.1 eV were 0.4 eV from measured ones on average, and anion vacancies' 0.2 eV; those tests had no larger supercell and no relaxation in the hybrid."}, "notes": ["Charges from +1 to −3 were calculated, in a supercell of 48 atoms whose images lie 11.1 Å apart. There, at one mean-value k-point, away from Γ, VASP relaxed 13 defect structures with PBEsol, and then, with r²SCAN+rVV10, the best at each charge that the defect held. A relaxation stops, often at its first step in the second functional, once it is predicted to gain under 4 meV more in the first or 8 meV in the second, and that gain is counted. One that runs out of steps may have up to 50 meV left. The size correction (after Kumagai and Oba) uses a static permittivity of 12.6 to 12.7 by axis.", "Where Cu has a partly filled d or f shell, its levels are less sure, since its starting structures and spins are r²SCAN's, and a hybrid too can misplace such a shell.", "Only the nearest neighbours are listed, so longer bonds may be left out.", "A shallow level's depth isn't the hybrid's own, since the model takes its mass and permittivity from the study in r²SCAN.", "The remaining notes are on the crystal's structure and ground state.", "r²SCAN+rVV10 puts Cu's and Ag's filled d levels too high, so such a compound's gap is typically 0.6 to 1.1 eV too narrow, and can close.", "With spin–orbit coupling a gap in r²SCAN+rVV10 is usually too narrow, so it needn't be nearer the real one than the gap without."], "caution": "Some of these results are doubtful; see the notes after them.", "values": {"host_band_gap_eV": 1.38, "stable_charges": [0, -1], "transition_levels": [{"charges": "0/-1", "above_valence_band_eV": 0.04, "below_conduction_band_eV": 1.34, "kind": "shallow acceptor"}]}, "structure": {"cell": {"a": 5.947, "c": 11.842}, "sites": [["Cu", "4d", 0, 0.5, 0.25], ["Zn", "2a", 0, 0, 0], ["Si", "2b", 0, 0, 0.5], ["Te", "8i", 0.2422, 0.2422, 0.3703]], "relaxed_in": "r²SCAN+rVV10", "starting_structure": "a calculated one from the Materials Project"}, "ground_state": {"method": "r²SCAN+rVV10", "program": "our DFT code", "energy_above_hull_meV_per_atom": 11, "magnetic_order": "none"}, "notes_on_the_results": {"notes": ["VASP then relaxed the perfect cell and two of the defect's structures in DD-RSH-CAM, on the same lattice but without dispersion forces. The perfect cell's atoms moved by up to 0.05 Å, which gained 0.25 eV, and the defect's structures were given the same moves beforehand. The valence-band top is the perfect cell's highest level, moved by r²SCAN's step from its k-point to the true top. The gap of 1.38 eV is DD-RSH-CAM's by our DFT code on r²SCAN's structure, plus the 0.17 eV by which relaxing widened it at the cell's k-point. These values leave out spin–orbit coupling, which narrows the ground state's gap by 0.17 eV. DD-RSH-CAM's share of exact exchange falls from 100% at short range to 9% at long range, which is the inverse of the crystal's electronic permittivity, and is half way between at 0.4 Å. In our tests DD-RSH-CAM gives Cu₂O its measured gap, but makes those of CuCl, CuBr and CuI 0.5 to 0.8 eV too wide.", "With r²SCAN+rVV10, VASP also relaxed the states that are stable or nearly so in a larger supercell, of 128 atoms whose images lie 16.8 Å apart, and corrected them likewise. That changed their energies by −0.01 eV at −1. DD-RSH-CAM wasn't run in that cell, and its energies at those charges are given the same changes.", "As the Fermi level rises through the gap, the defect's charge goes from 0 to −1. (0/−1) is shallow: no deeper state of its hole was found, and a hydrogen-like model with a calculated band mass of 0.46 free-electron masses binds it by roughly 0.039 eV. No positive state was found to be stable in the gap.", "Counting from the valence-band top, the study from r²SCAN+rVV10's energies, in HSE06's gap of 1.0 eV, has (0/−1) shallow, about 0.039 eV from the valence-band top by a hydrogen-like model.", "At a charge of −1, it has 4 Te at 2.62 Å, where Zn had 4 Te at 2.67 Å.", "In DD-RSH-CAM some of the charge is in a band at a charge of 0, so that state is left out.", "The defect's own relaxation in DD-RSH-CAM gained 0.02 eV at −1.", "These further numbers aren't settled. A state at a charge of 0 isn't counted, since some of the charge is in a band. If it is counted, then by DD-RSH-CAM's own states, at 0 and −1, (0/−1) lies 0.24 eV above the valence-band top. The energy of so spread a hole depends on the cell. At its one k-point, the perfect crystal's highest filled level lies 0.13 eV below the valence-band top, and the hole gains up to 0.16 eV by exchange with itself."]}, "run_times": {"this_property": ["Our DFT code, r²SCAN DFPT permittivity and Born charges with their ground state (8 atoms, 200 k-points, further k-points of its own for the field's response): 82 s on 4 vCPUs (AMD EPYC 9R45).", "Our DFT code, RPA@r²SCAN dielectric matrix at one q-point with its ground state (8 atoms, 4 k-points, 874 empty bands, 150 eV screening cutoff): 21 s on 16 vCPUs (AMD EPYC).", "Our DFT code, DD-RSH-CAM single point (8 atoms, 75 k-points): 45 s on 16 vCPUs (AMD EPYC).", "Our DFT code, DD-RSH-CAM's screened stand-in single point with band energies (8 atoms, 75 k-points, bands at 3 k-points): 79 s on 16 vCPUs (AMD EPYC).", "Our DFT code, r²SCAN single point, 2 runs (8 atoms): 11 s (200 k-points) and 14 s (75 k-points) on 4 vCPUs (Intel Xeon).", "Our DFT code, r²SCAN single point with band energies, 3 runs (8 atoms): from 9 s (5×5×5 k-mesh, bands at 4 k-points) to 24 s (147 k-points, bands at 70 k-points) on 4 vCPUs (Intel Xeon 6975P-C), summing to 44 s.", "Our DFT code, HSE06 single point with band energies (8 atoms, 75 k-points, bands at 3 k-points): 61 s on 16 vCPUs (AMD EPYC).", "Our DFT code, r²SCAN DFPT Γ-point phonons, permittivity and Born charges with their ground state (8 atoms, 200 k-points, further k-points of its own for the field's response): 5.5 min on 4 vCPUs (Intel Xeon Platinum 8488C).", "pydefect, finite-size charge corrections, 14 runs: 2 to 3 s each on 4 vCPUs, summing to 30 s.", "Its runs, timed or not, include those on the perfect crystal, and the semilocal search for the defect's structures."]}}